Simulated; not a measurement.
{"formula": "NaNpPo2", "space_group": "R-3m", "property": "magnetic ground state among collinear orders", "method": {"name": "r²SCAN+rVV10", "program": "dft", "known_error": "On compounds of Ce, Yb and the actinides in our tests, it told rightly whether a magnet has a net moment or is an antiferromagnet in 29 of 41, and gave moments to 30 of 43 that have no magnetic order."}, "notes": ["The moments are spins alone, and a site's is that within a sphere whose radius is about 0.4 of its atom's shortest bond.", "Three compounds that might be among its lowest competing phases, Np₅Po₃ (structure by analogy, space group P6_3/mcm, with 16 atoms in its primitive cell), Np₃Po₄ (structure by analogy, space group I-43d, with 14 atoms in its primitive cell) and Np₂Po₃ (structure by analogy, space group I-42d, with 40 atoms in its primitive cell), went uncalculated, so the energy above the hull may be too low.", "Nearly all the compounds of Po from which the hull is built are copies of like elements' compounds, so a missing competing phase is likelier than usual.", "A partly filled 5f shell has several states in r²SCAN, and a calculation can end in one that is up to 0.1 eV per atom above the lowest, with another gap and another ranking of the magnetic orders.", "The moments on neptunium are the spins alone, without the orbital moment, which opposes the spin and is usually as large or larger. The real moments on neptunium, and their order, may be quite different, or they may vanish.", "The ground state leaves out spin–orbit coupling, which may narrow or close its gap.", "Without spin–orbit coupling, the gap in r²SCAN+rVV10 of a compound of Pb, Bi or Po can be far wider than the real one, as it is in PbTe and Bi₂Te₃."], "caution": "Some of these results are doubtful; see the notes after them.", "values": {"magnetic_order": "ferromagnetic", "kind_of_order_is_decided_in_this_method": false, "net_moment_μB_per_formula_unit": 4.0, "magnetisation_T": 0.33, "site_moments_μB": {"Np": 3.89, "Po": -0.05}}, "structure": {"cell": {"a": 4.631, "c": 22.58}, "sites": [["Na", "3a", 0, 0, 0], ["Np", "3b", 0, 0, 0.5], ["Po", "6c", 0, 0, 0.2479]], "relaxed_in": "r²SCAN+rVV10", "starting_structure": "a guess, made by putting other elements into another crystal's structure, with its cell estimated from like compounds, by learned potentials and a fit to DFT's volumes"}, "ground_state": {"method": "r²SCAN+rVV10", "program": "dft", "energy_above_hull_meV_per_atom": 0}, "notes_on_the_results": {"notes": ["By their coarse meshes of k-points, the list's energies can be several meV off.", "The magnetic order is undecided, since the lowest states are too close to rank with confidence. One of them has opposed spins and no net moment, and the values are for another.", "This is the lowest state found from five collinear starts. The list's distances and energies, per Np, are from rougher runs with fewer k-points, on the structure relaxed from parallel spins. With the full k-points, and relaxed only where that promised a gain, the best other state lies 0.7 meV per Np higher. The best other state turns over less often than the simplest orders do, as with two layers up and two down, or unevenly, as with one spin in four. Against parallel spins, the lowest of the simplest lies at +4.0 meV per Np with the full k-points. The gap depends on the order: in r²SCAN+rVV10 and on the same k-points, another state, with opposed spins and no net moment, has a gap that is 0.39 eV wider. The list leaves out further states, from +438 up.", "Its bands and formation energy have no values with spin–orbit coupling, since the further runs for that didn't find the crystal's gap again, even without the coupling.", "The sizes of their spin moments in μB with the coupling, and in brackets without it, are: Np 3.78 (3.96), net 3.90 (4.00) per formula unit."]}}